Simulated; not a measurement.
{"formula": "LiCoPdO4", "space_group": "Imma", "property": "relaxed structure and formation energy", "method": {"name": "r²SCAN+U (U = 2.3 eV on Co)", "program": "dft", "known_error": "On oxides and halides with a U in our tests, it missed measured formation enthalpies by 0.03 eV per atom and volumes by 1% on average. Its competing phases and elements may have used any of our builds. Put on one zero, their energies agreed within 0.13 meV per atom in nine of ten, but about one magnetic run in fifty ended in another state."}, "notes": ["A learned potential took the relaxation's first steps, and DFT finished it. No distortion of lower symmetry was looked for, except any that an order of spins or orbitals brings, so the crystal may be unstable against one.", "The hull is built from a list of measured and predicted phases of these elements, in the same method. Most of those were relaxed by a learned potential and then loosely by DFT, which in a few left the potential's cell as it was.", "The energies of the metals with a U, and of O₂, F₂ and Cl₂, each have a shift that is fitted to measured formation enthalpies.", "A label such as O1 counts that element's sites, in the structure's order.", "The formation energy is relative to bcc Li, Co's fitted energy, fcc Pd (ferromagnetic in r²SCAN, unlike the real metal; the moments lower that metal by about 10 meV per Pd atom) and O₂'s fitted energy.", "Our list of phases has no other structure of this formula, so none was compared.", "In a compound of low-spin Fe, Co or Ni without moments, the gap in r²SCAN+U can be too wide as well as too narrow."], "values": {"formation_energy_eV_per_atom": -1.271, "energy_above_hull_meV_per_atom": 0, "band_gap_eV": 1.71, "gap_is_direct": true, "least_direct_gap_eV": 1.71, "density_g_per_cm3": 5.62, "volume_Å3_per_atom": 9.98, "magnetic_order": "none", "dimensions_of_bonding": 3, "is_polar": false, "nearest_neighbours_Å": {"Co–O": 1.92, "Li–O": 1.96, "Pd–O": 2.0}, "neighbours": {"Li": "4 O (2 at 1.96 and 2 at 1.98 Å) [LiO₄ tetrahedron, angles 101 to 117°]", "Co": "6 O at 1.92 Å [CoO₆ octahedron, angles 84 to 96°]", "Pd": "6 O at 2.00 Å [PdO₆ octahedron, angles 81 to 99°]", "O1": "2 Co at 1.92 Å, 1 Li at 1.98 Å and 1 Pd at 2.00 Å", "O2": "1 Co at 1.92 Å, 1 Li at 1.96 Å and 2 Pd at 2.00 Å"}, "shortest_distances_of_other_pairs_Å": {"Co–Co": 2.84, "Co–Pd": 2.91, "Pd–Pd": 2.98, "Li–Pd": 3.37, "Li–Li": 3.43, "Li–Co": 3.44}, "lowest_mixture_of_other_formulas": [{"formula": "Li4Pd5O12", "space_group": "C2/c", "share_of_atoms": 0.5, "formation_energy_eV_per_atom": -1.131, "structure_is_from": "our own calculations"}, {"formula": "Li2Co3PdO8", "space_group": "P4_332", "share_of_atoms": 0.333, "formation_energy_eV_per_atom": -1.338, "structure_is_by_analogy": true}, {"formula": "Co3O4", "space_group": "Fd-3m", "share_of_atoms": 0.167, "formation_energy_eV_per_atom": -1.309, "structure_is_from": "the Materials Project"}], "energy_above_that_mixture_meV_per_atom": -41}, "structure": {"cell": {"a": 5.681, "b": 5.96, "c": 8.25}, "sites": [["Li", "4e", 0, 0.25, 0.6331], ["Co", "4c", 0.25, 0.25, 0.25], ["Pd", "4a", 0, 0, 0], ["O", "8h", 0, 0.0343, 0.2417], ["O", "8i", 0.2336, 0.25, 0.0181]], "relaxed_in": "r²SCAN+U (U = 2.3 eV on Co)", "before_relaxation": {"source": "a guess, made by putting other elements into another crystal's structure, and relaxing or resizing it with learned potentials", "space_group": "Imma", "cell": {"a": 5.664, "b": 5.974, "c": 8.261}, "sites": [["Li", "4e", 0, 0.25, 0.6316], ["Co", "4c", 0.25, 0.25, 0.25], ["Pd", "4a", 0, 0, 0], ["O", "8h", 0, 0.0345, 0.2423], ["O", "8i", 0.2349, 0.25, 0.0195]]}}, "notes_on_the_results": {"notes": ["Through its 4 O, Li shares corners with 6 Co and 6 Pd. Through its 6 O, Co shares edges with 2 Co and 4 Pd, and corners with 6 Li. Through its 6 O, Pd shares edges with 4 Co and 2 Pd, and corners with 6 Li.", "The relaxed crystal is itself among the listed phases, one built by analogy with a form of LiCoPtO₄.", "This is the lowest state found from six collinear starts. With the two compared states relaxed and with the full k-points, this state lies 647 meV per Co below parallel spins. Of the final runs with clear moments, the lowest is antiferromagnetic, with moments of up to 3.0 μB, and lies 639 meV per Co above the ground state.", "Occupations of the d shells' natural orbitals, out of 1 for each spin, with U = 2.3 eV on Co: Co, 0.99 × 3, 0.34, 0.32 in both spins.", "A run that starts from free atoms' orbitals, with high parallel spins, ends instead in another insulating state with moments of 3.0 μB. That lies 164 meV per atom above the lowest state that a search of the orbitals finds, with both on a starting guess that a learned potential had relaxed and DFT hadn't.", "The band gap is direct, at the zone-boundary point k = (0, 0, 1). Here k is in the reciprocal axes of the conventional cell."]}, "run_times": {"relaxation_and_ground_state": ["The learned potential PET-OMat, first guess at the structure, which DFT may not use (14 atoms): 8 s on 4 vCPUs (AMD EPYC).", "r²SCAN+U single point, 10 runs (14 atoms): from 9 s (4×4×4 k-mesh, light settings) to 30 s (4×4×4 k-mesh, spin-polarised) on 4 vCPUs (AMD EPYC), summing to 3.4 min.", "r²SCAN+U single point, 6 runs (spin-polarised): from 11 s (14 atoms, 192 k-points, light settings) to 30 s (28 atoms, 96 k-points, light settings) on 16 vCPUs, summing to 1.9 min.", "r²SCAN+U search for the lowest filling of the orbitals, 2 runs (14 atoms, 16 k-points, spin-polarised, light settings): 89 s to 3.5 min each on 4 vCPUs.", "r²SCAN+U relaxation (14 atoms, 4×4×4 k-mesh, 5 steps): 13 s on 4 vCPUs (Intel Xeon).", "r²SCAN+U relaxation, 2 runs (spin-polarised, 7 steps): 13 s (14 atoms, 5×5×5 k-mesh) and 30 s (28 atoms, 72 k-points) on 16 vCPUs (Intel Xeon).", "r²SCAN+U single point with band energies (14 atoms, 300 k-points, bands at 72 k-points): 9 s on 16 vCPUs (Intel Xeon).", "r²SCAN+U single point with band energies (14 atoms, 300 k-points, bands at 21 k-points): 18 s on 4 vCPUs (AMD EPYC).", "Together these used 81 vCPU-minutes."]}}